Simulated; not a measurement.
{"formula": "BaGa2Ge2O8", "space_group": "P2_1/c", "property": "point defect", "of": {"defect": "Ga on Ge's site", "site": ["Ge", "4e", 0.0628, 0.0835, 0.7355]}, "method": {"name": "r²SCAN supercell at one k-point, searched from several starting structures in PBEsol, relaxed in VASP, given its energies by single points in our DFT code, corrected for its size, and set against HSE06's band edges", "program": "VASP 6.6.1 for the supercells' structures, with our DFT code for their energies, our DFT code for the band edges and the permittivity, and pydefect 0.10.1 for the correction", "known_error": "This sort of defect wasn't checked systematically, but donors' levels deeper than 0.1 eV were 0.4 eV from measured ones on average, and anion vacancies' 0.6 eV, and localised holes were up to 0.8 eV too deep; formation energies were 0.5 eV off for Schottky and Frenkel pairs, nearly all in halides, and a like calculation of neutral oxygen vacancies was 0.8 eV off. All those tests but the oxygen vacancies' had VASP's energies for the supercells, and not our DFT code's. The cells weren't relaxed again in our DFT code, which would usually change the energies only slightly. A capture's relaxation and emission peak are more sensitive to that."}, "notes": ["No charge more negative than −1 was calculated, so any level at which this Ga takes electrons into its own s shell is missing. Only the nearest neighbours are listed, so longer bonds may be left out. HSE06 often makes so wide a gap too narrow, by a few tenths of an eV or, in the widest, by over 2 eV, so levels may lie further from one edge or both than is given, and one just inside the true gap may be missed. The edges' error also passes into the formation energies of charged states, and of those with a shallow or localised carrier.", "The remaining notes are on the crystal's structure and ground state.", "The gap in r²SCAN is typically 20 to 30% too narrow, by our tests."], "caution": "Some of these results are doubtful; see the notes after them.", "structure": {"cell": {"a": 8.794, "b": 9.954, "c": 9.372, "beta": 90.32}, "sites": [["Ba", "4e", 0.2499, 0.0879, 0.1087], ["Ga", "4e", 0.0712, 0.6919, 0.0615], ["Ga", "4e", 0.4328, 0.0798, 0.7288], ["Ge", "4e", 0.0628, 0.0835, 0.7355], ["Ge", "4e", 0.4386, 0.6961, 0.065], ["O", "4e", 0.006, 0.0771, 0.3027], ["O", "4e", 0.0587, 0.6336, 0.6257], ["O", "4e", 0.0629, 0.1916, 0.5898], ["O", "4e", 0.2447, 0.0879, 0.8137], ["O", "4e", 0.2609, 0.6433, 0.0065], ["O", "4e", 0.4297, 0.1906, 0.5746], ["O", "4e", 0.4411, 0.6363, 0.624], ["O", "4e", 0.4928, 0.0896, 0.2992]], "relaxed_in": "r²SCAN", "starting_structure": "a measured one from the Crystallography Open Database"}, "values": {"host_band_gap_eV": 5.32, "stable_charges": [0, -1], "further_charges_may_be_stable": true, "transition_levels": [{"charges": "0/-1", "above_valence_band_eV": 2.08, "below_conduction_band_eV": 3.24, "kind": "hole localised at the defect"}], "formation_energy_with_fermi_level_at_valence_band_top_eV": {"0": 1.83, "-1": 3.91}, "formation_energy_with_fermi_level_in_mid_gap_eV": 1.25, "growth_for_these_energies": {"favours_the_defect": "most", "chemical_potentials_from_elements_at_0_K_eV": {"Ga": -3.57, "Ge": -3.47}, "in_equilibrium_with": ["O₂ gas at 1000 K and 1 bar", "solid Ga₂O₃ from the Materials Project", "solid Ba₃Ga₁₀GeO₂₀ (structure by analogy)"]}, "opposite_growth": {"chemical_potentials_from_elements_at_0_K_eV": {"Ga": -1.11, "Ge": 0.0}, "in_equilibrium_with": ["elemental Ge", "solid BaGe₄O₉ from the Materials Project", "solid BaGeO₃ from OQMD"], "adds_to_formation_energy_eV": 1.01}, "unpaired_electrons": {"0": 1, "-1": 0}, "capture_of_a_carrier": {"charge_before": 0, "captures": "electron", "zero_phonon_line_eV": 3.24, "relaxation_energy_eV": 1.22, "mean_phonon_energy_meV": 52, "huang_rhys_factor": 23.6, "classical_barrier_to_nonradiative_capture_eV": 0.84, "emission_peak_if_radiative_eV": 2.02, "emission_width_at_300_K_eV": 0.68}}, "ground_state": {"method": "r²SCAN", "program": "our DFT code", "energy_above_hull_meV_per_atom": 0, "magnetic_order": "none"}, "notes_on_the_results": {"notes": ["Charges from +1 to −1 were calculated, in a supercell of 104 atoms whose images lie 12.8 Å apart. There, at one mean-value k-point, away from Γ, VASP relaxed ten defect structures with PBEsol, and then, with r²SCAN, the best at each charge that the defect held. A relaxation stops, often at its first step in the second functional, once it is predicted to gain under 4 meV more in the first or 8 meV in the second, and that gain is counted. One that runs out of steps may have up to 50 meV left. The size correction (after Kumagai and Oba) uses a static permittivity of 7.1 to 7.3 by axis. Of two sites it is on the one that is lowest at a charge of −1, by 0.10 eV in PBEsol. Its other charges were started only there, and on another site its levels may differ.", "Aligned by the mean electrostatic potential, HSE06's valence-band top lies 0.83 eV below r²SCAN's, and its conduction-band bottom 0.38 eV above r²SCAN's, whose gap is 4.11 eV with the supercell's settings. Unless it is said below, a deep level stays put while those edges move, so its depth changes by that edge's shift.", "The formation energies and levels are from single points in our DFT code with r²SCAN, at the same k-point, on the structures that VASP relaxed: the perfect cell's and the defect's at charges of +1, 0 and −1, and also as the trapped hole distorts it. The elements' energies are our DFT code's too, as the chemical potentials are. The structures, the spins, the orbitals that decide which states count and the relaxation that follows a capture are VASP's. So are r²SCAN's own gap and band edges above, and the energy by which the perfect crystal traps a carrier, which therefore compares only roughly with the energies here.", "At the level (0/−1) the hole is localised on a single O (one with 1 Ba and 2 Ga neighbours). Its energy is taken from the orbital that it empties, in the distorted cell with that orbital filled, since r²SCAN would spread it out, and moves with the valence-band top from r²SCAN to HSE06. It isn't known whether the defect can turn positive, since no starting structure put a second hole into the first one's distortion.", "At a charge of −1, it has 4 O at 1.83 to 1.86 Å, where Ge had 4 O at 1.75 Å. At a charge of 0 the defect has the localised hole. 85% of its orbital is on one O. The O's 2 bonds to Ga, of 1.80 to 1.83 Å, lengthen by 0.11 Å, and its bond to Ba, of 2.63 Å, lengthens by 0.24 Å.", "At a charge of 0 the defect can capture an electron from the conduction-band bottom, which frees 3.24 eV. The atoms then move, by 3.2 amu^½ Å in mass-weighted distance, and give 1.22 eV to phonons, so the emission peaks at 2.02 eV. Of that relaxation, 0.34 eV is the correction for the cell's size, mostly for the ions' polarisation beyond it. The motion and its forces are only those within the cell. By the forces that set off that motion, the phonons' mean energy is 52 meV, and so the Huang–Rhys factor is 24. That makes the band 0.59 eV wide at half its height in the cold, and 0.68 eV at 300 K. The two states' parabolas cross 0.84 eV up, which is the classical barrier to capture without light. Any error in HSE06's gap passes into these energies. Stiff modes rule the phonons' mean energy, so the Huang–Rhys factor is a lower bound. In our tests in GaN, this method's emission peaks were 0.15 to 0.9 eV too low.", "By this method a hole also traps itself in the perfect crystal, by 0.92 eV, so no more than the rest of its depth binds it to the defect.", "O₂ is taken as no richer than at 1000 K and 1 bar, and all else is at 0 K. With the Fermi level less than 1.41 eV below the conduction-band bottom its energy is below zero, so it would form until it had pushed the Fermi level back.", "The remaining notes are on the crystal's structure and ground state.", "An estimate puts this formula's other structure higher. It rests on a stored DFT result in our DFT code's r²SCAN+rVV10, shifted by a fit to the scale of our DFT code's r²SCAN. Only the shift depends on a structure that a learned potential relaxed."]}, "run_times": {"this_property": ["Our DFT code, r²SCAN single point (52 atoms, 16 k-points): 18 s on 16 vCPUs (AMD EPYC).", "Our DFT code, r²SCAN single point, 5 runs (104 atoms, 1 k-point): from 49 s (charged cell) to 1.7 min (spin-polarised) on 4 vCPUs (Intel Xeon), summing to 6.3 min.", "Our DFT code, HSE06 single point with band energies (52 atoms, 8 k-points, bands at 1 k-point): 3.6 min on 32 vCPUs (AMD EPYC).", "Our DFT code, r²SCAN single point with band energies (52 atoms, 24 k-points, bands at 4 k-points): 23 s on 16 vCPUs (AMD EPYC).", "Our DFT code, r²SCAN single point with band energies (52 atoms, 24 k-points, bands at 12 k-points): 2.7 min on 4 vCPUs (Intel Xeon).", "Our DFT code, r²SCAN DFPT Γ-point phonons, permittivity and Born charges with their ground state (52 atoms, 16 k-points, further k-points of its own for the field's response): 4.8 min on 16 vCPUs (AMD EPYC).", "pydefect, finite-size charge corrections, 20 runs: 2 to 4 s each on 4 vCPUs, summing to 51 s.", "Its runs, timed or not, include those on the perfect crystal, and any on an element, but not those behind its hull of competing phases."]}}